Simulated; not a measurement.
{"formula": "YPdP", "space_group": "P2_1/m", "property": "band gap", "method": {"name": "HSE06, without phonons or spin–orbit coupling", "program": "dft", "known_error": "In our tests HSE06 closed several narrow gaps, of up to 0.3 eV, and an optical one of 0.75 eV. A zero can also be false where the real crystal has a lower symmetry."}, "caution": "The crystal's structure or ground state is in some doubt; see the notes after the results.", "structure": {"cell": {"a": 6.862, "b": 4.012, "c": 11.715, "beta": 90.63}, "sites": [["Y", "2e", 0.0313, 0.25, 0.1231], ["Y", "2e", 0.1662, 0.25, 0.4224], ["Y", "2e", 0.5354, 0.25, 0.2074], ["Pd", "2e", 0.1254, 0.25, 0.7067], ["Pd", "2e", 0.5036, 0.25, 0.5923], ["Pd", "2e", 0.6483, 0.25, 0.9575], ["P", "2e", 0.2529, 0.25, 0.9192], ["P", "2e", 0.7512, 0.25, 0.4123], ["P", "2e", 0.7581, 0.25, 0.7496]], "relaxed_in": "r²SCAN", "starting_structure": "a calculated one from the Alexandria database"}, "values": {"band_gap_eV": 0.0}, "ground_state": {"method": "r²SCAN", "program": "dft", "energy_above_hull_meV_per_atom": 18, "band_gap_eV": 0.0, "magnetic_order": "none"}, "notes_on_the_results": {"notes": ["The valence and conduction bands overlap, by at least 0.19 eV.", "The remaining notes are on the crystal's structure and ground state.", "The crystal lies 18 meV per atom above another structure of this formula, one built by analogy with a form of YNiP, in space group P6_3/mmc."]}, "run_times": {"this_property": ["HSE06 single point with band energies (18 atoms, 48 k-points, bands at 7 k-points): 68 s on 16 vCPUs (Intel Xeon)."]}}